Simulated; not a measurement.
{"formula": "C30H40CoN6", "space_group": "P-1", "property": "band gap", "method": {"name": "HSE06, without phonons or spin–orbit coupling", "program": "dft", "known_error": "In our tests on 44 magnetic insulators of 3d metals, HSE06 missed the measured gap, mostly an edge of absorption, by 0.7 eV on average, and was usually too wide."}, "notes": ["The least direct gap is taken within one spin.", "HSE06 can open a false gap in a magnetic chalcogenide, pnictide or intermetallic compound of V, Cr, Fe, Co or Ni that is really a metal, or make a real gap far too wide: in one of our tests three times the measured one.", "Excitations within a partly filled d shell can absorb light far below this gap.", "Coordinates of k are in the reciprocal axes of the conventional cell.", "The remaining notes are on the crystal's structure and ground state.", "r²SCAN+rVV10 can choose the wrong magnetic order, or give one to a crystal that really has none."], "caution": "The crystal's structure or ground state is in some doubt; see the notes after the results.", "values": {"band_gap_eV": 3.77, "gap_type": "between opposite spins", "valence_top_at": "zone-boundary point k = (0.5, 0, −0.5)", "conduction_bottom_at": "zone-boundary point k = (0, 0.5, −0.5)", "least_direct_gap_eV": 3.83, "least_direct_gap_at": "zone-boundary point k = (0, 0.5, −0.5)"}, "structure": {"cell": {"a": 8.317, "b": 8.553, "c": 10.624, "alpha": 112.76, "beta": 97.89, "gamma": 98.02}, "sites": [["N", "2i", 0.0677, 0.8794, 0.8373], ["N", "2i", 0.1235, 0.8933, 0.0871], ["N", "2i", 0.3835, 0.7062, 0.922], ["H", "2i", 0.0182, 0.356, 0.4742], ["H", "2i", 0.0483, 0.3421, 0.7618], ["H", "2i", 0.0022, 0.4813, 0.1071], ["H", "2i", 0.0055, 0.483, 0.273], ["H", "2i", 0.0964, 0.0246, 0.4223], ["H", "2i", 0.134, 0.8085, 0.5262], ["H", "2i", 0.1437, 0.797, 0.8404], ["H", "2i", 0.1836, 0.6941, 0.6289], ["H", "2i", 0.1957, 0.8167, 0.0326], ["H", "2i", 0.2272, 0.2438, 0.0238], ["H", "2i", 0.2765, 0.4454, 0.661], ["H", "2i", 0.2858, 0.2258, 0.8654], ["H", "2i", 0.305, 0.4351, 1.0016], ["H", "2i", 0.2902, 0.4515, 0.3116], ["H", "2i", 0.3124, 0.3454, 0.4909], ["H", "2i", 0.3195, 0.1258, 0.6256], ["H", "2i", 0.3966, 0.12, 0.2622], ["H", "2i", 0.4283, 0.5556, 0.6062], ["H", "2i", 0.4332, 0.8407, 0.6019], ["H", "2i", 0.4191, 0.947, 0.7778], ["Co", "1a", 0, 0, 0], ["C", "2i", 0.0303, 0.8776, 0.7113], ["C", "2i", 0.0334, 0.5657, 0.219], ["C", "2i", 0.069, 0.0156, 0.3168], ["C", "2i", 0.087, 0.7496, 0.5923], ["C", "2i", 0.1451, 0.9086, 0.2178], ["C", "2i", 0.2133, 0.6556, 0.2649], ["C", "2i", 0.2661, 0.8167, 0.2617], ["C", "2i", 0.316, 0.3016, 0.9783], ["C", "2i", 0.3315, 0.5763, 0.3088], ["C", "2i", 0.373, 0.4287, 0.5996], ["C", "2i", 0.4356, 0.8951, 0.2992], ["C", "2i", 0.4506, 0.1881, 0.6574], ["C", "2i", 0.4829, 0.2975, 0.034], ["C", "2i", 0.4972, 0.0661, 0.295], ["C", "2i", 0.4999, 0.3471, 0.6513]], "relaxed_in": "r²SCAN+rVV10", "starting_structure": "a measured one from the Crystallography Open Database"}, "ground_state": {"method": "r²SCAN+rVV10", "program": "dft", "energy_above_hull_meV_per_atom": 121, "band_gap_eV": 1.68, "magnetic_order": "ferromagnetic", "kind_of_order_is_decided_in_this_method": false}, "notes_on_the_results": {"notes": ["The valence top is in the majority spin, and the conduction bottom in the other.", "The remaining notes are on the crystal's structure and ground state.", "Its volume ends 7% smaller than in the measured structure from which it began. The calculation leaves out thermal and zero-point expansion.", "The magnetic order is undecided, since the lowest states are too close to rank with confidence. The spins lie 8.3 Å or more apart and hardly couple, so they would be paramagnetic at all but the lowest temperatures."]}, "run_times": {"this_property": ["HSE06 single point with band energies (77 atoms, 12 k-points, bands at 7 k-points, spin-polarised): 3.0 min on 32 vCPUs (Intel Xeon)."]}}